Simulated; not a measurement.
{"what": "The passage of one In atom through monolayer GaSe with no defect.", "series": ["Metals through monolayer GaSe with no defect (the metal changes)", "In through openings in monolayer GaSe (the opening changes)", "In through sheets with no defect (the sheet changes)"], "method": "Plane-wave PAW DFT in our DFT code, with a smooth cutoff about 450 eV, Gaussian smearing of 0.01 eV, a dipole correction and a search for lower electronic states at each minimum and top. Structures, and every value that names no other method, are from r²SCAN+rVV10 on Γ alone, at its own lattice constant. The values of HSE06+rVV10, rev-vdW-DF2, RPBE are single points at those structures, and not their own minima or saddles. HSE06's rVV10 has our DFT code's own fitted damping. RPBE has no dispersion. Each value under energies includes the change that r²SCAN+rVV10 gave on a Γ-centred 3×3 k-mesh. The periodic cell is neutral, with one guest, and the sheet free-standing, with no substrate, metal film or field. Energies are static, with no zero-point or thermal terms, and with collinear spin and no spin–orbit coupling.", "search": "The learned potential PET-MAD-S 1.6 proposed the structures: it dropped the atom on up to ten spots of each face (or of one, where they're alike) and put it at 16 random places in the sheet, all within 2.8 Å of the cell's middle, and relaxed 5 ways through, of which 2 had their minima relaxed in DFT. The minima and tops given here were then relaxed in r²SCAN+rVV10, with every atom free and the cell fixed, the tops by a climbing elastic band. The atom was also dropped on any of the usual sites that those lacked in r²SCAN+rVV10 itself. The path is the lowest over all those hops, which may be joined through copies by symmetry. Hops that looked far lower than the highest weren't climbed. No path was tried on which the atom stays behind in place of one of the sheet's, so a lower route may exist.", "lab_check": "The barriers are unchecked, as we found no measured one for a metal's passage through a known opening. Against related measurements, mostly on supported sheets or bulk crystals, r²SCAN+rVV10 missed two of our marks. Taking a top under the free atom's energy plus 0.3 eV as passable, it gave 4 of 5 reported outcomes (3 of them inferred with DFT's help), but not the only one that was blocked, Au at bilayer silica. For K on graphene it gave a binding 46% (0.46 eV) stronger, and a height just over 7% lower, than those on graphite, against marks of 25% and 7%. It met our marks on 6 bond lengths in graphene's holes (1.2% off on average; 4 are EXAFS fits of N-doped carbon powders) and on adatoms' sites and magnetism (5 of 6 right, but not Co's site).", "known_errors": "The search can miss a lower path or minimum. A second one, with other random starts and twice the effort, moved 5 of 58 random cases' barriers by over 0.1 eV: one down by 0.4 eV (53%), and four up by 8 to 14%. Another learned potential led DFT to a barrier over 0.1 eV lower in 2 of 27 (by 4 to 5%), and to such a deeper minimum in 1 of 28 (by 7% of its binding). Cells about twice as large moved 10 barriers by 0.05 eV on average (1.5% of their mean, but 45% of the smallest), and their binding energies by up to 7%, though the cases that depend most on the k-mesh weren't among them. In 4 cases VASP, on the same structures, differed by up to 0.02 eV in the barrier (at most 8%) and up to 0.13 eV in the binding energy (29% of that one).", "definitions": "A minimum counts if the guest has pulled none of the sheet's atoms from its place, or else only where no other was found. A landing is the lowest such one that an atom dropped from that side relaxed into, which can lie within the sheet, or at which the proposed paths stopped at over 2.9 Å from the middle on that side, if the way from there has the same top. A barrier is the path's top over that landing, so it leaves out the energy to get away again afterwards. The binding energy is the free atom's and the empty sheet's, less that of the deepest minimum that counts, which needn't lie on the path. A height is over the sheet's middle plane, as that lies about the atom. The solid metal is tetragonal In. An atom is out of its place if it has lost over half of its bonds or, except at a landing, if the guest has taken its site. Such exchanges weren't searched for, and can lie much deeper.", "empty_sheet": {"cell": "Ga32Se32", "unstrained_lattice_constant_A": 3.751, "faces_are_alike": true, "widest_straight_channel_radius_to_the_nuclei_A": 2.17, "cell_moment_muB": {"r²SCAN+rVV10": 0.0, "HSE06+rVV10": 0.0, "rev-vdW-DF2": 0.0, "RPBE": 0.0}, "highest_filled_and_lowest_empty_level_from_the_upper_vacuum_eV": {"r²SCAN+rVV10": [-6.15, -3.47], "HSE06+rVV10": [-6.45, -3.37]}}, "free_atom_moment_muB": {"r²SCAN+rVV10": 1.0, "HSE06+rVV10": 1.0, "rev-vdW-DF2": 1.0, "RPBE": 1.0}, "energies": {"barrier_from_above_eV": {"r²SCAN+rVV10": 1.98, "HSE06+rVV10": 1.85, "rev-vdW-DF2": 2.37, "RPBE": 2.66}, "binding_energy_eV": {"r²SCAN+rVV10": 0.8, "HSE06+rVV10": 0.83, "rev-vdW-DF2": 0.94, "RPBE": 0.43}, "top_over_the_free_atom_eV": {"r²SCAN+rVV10": 1.18, "HSE06+rVV10": 1.02, "rev-vdW-DF2": 1.43, "RPBE": 2.22}, "deepest_minimum_over_the_solid_metal_eV": {"r²SCAN+rVV10": 1.84}, "top_over_the_solid_metal_eV": {"r²SCAN+rVV10": 3.83}}, "agreement": {"barrier_from_above": "The 4 functionals span 0.81 eV (41% of r²SCAN+rVV10's value), and agree on the sign.", "binding_energy": "The 4 functionals span 0.51 eV (64% of r²SCAN+rVV10's value), and agree on the sign.", "top_over_the_free_atom": "The 4 functionals span 1.20 eV (102% of r²SCAN+rVV10's value), and agree on the sign."}, "rates": {"about": "log₁₀ of the passages a second of an atom at the upper landing, by Arrhenius's law with an assumed, and not calculated, attempt frequency of 10¹³ per second. It leaves out getting away on the far side, and the atom's leaving by easier ways.", "at_100_C": {"r²SCAN+rVV10": -13.7, "HSE06+rVV10": -12.0, "rev-vdW-DF2": -19.0, "RPBE": -22.9, "spread_in_decades": 10.9}, "at_400_C": {"r²SCAN+rVV10": -1.8, "HSE06+rVV10": -0.9, "rev-vdW-DF2": -4.7, "RPBE": -6.9, "spread_in_decades": 6.1}}, "landing_from_above": {"height_A": 4.61, "nearest_neighbours_A": {"Se": [3.05, 3.05, 3.15]}, "guest_hirshfeld_moment_muB": 0.23, "guest_bader_charge_e": 0.53, "largest_move_of_a_sheet_atom_A": 0.22, "cell_moment_muB": {"r²SCAN+rVV10": 1.0, "HSE06+rVV10": 1.0, "rev-vdW-DF2": 1.0, "RPBE": 1.0}, "highest_filled_and_lowest_empty_level_from_the_upper_vacuum_eV": {"r²SCAN+rVV10": [-3.68, -3.32], "HSE06+rVV10": [-3.71, -3.19]}}, "top_of_the_path": {"height_A": 0.0, "nearest_neighbours_A": {"Se": [2.7, 2.7], "Ga": [2.71, 2.71, 2.87, 2.87]}, "guest_hirshfeld_moment_muB": 0.25, "guest_bader_charge_e": 0.41, "sheet_bonds_opened": ["Ga–Se from 2.46 to 3.66 Å", "Ga–Se from 2.46 to 3.66 Å"], "largest_move_of_a_sheet_atom_A": 1.11, "cell_moment_muB": {"r²SCAN+rVV10": 1.0, "HSE06+rVV10": 1.0, "rev-vdW-DF2": 1.0, "RPBE": 1.0}, "highest_filled_and_lowest_empty_level_from_the_upper_vacuum_eV": {"r²SCAN+rVV10": [-4.83, -4.32], "HSE06+rVV10": [-5.0, -4.26]}, "energy_of_bending_the_sheet_alone_eV": 3.37}, "path": {"about": "From above to below, in r²SCAN+rVV10, without the finer mesh. Energies count from the landing from above, and the images' include the smearing's entropy.", "steps": [{"minimum_eV": 0.0, "height_A": 4.61, "nearest_neighbours_A": {"Se": [3.05, 3.05, 3.15]}}, {"hop": "a copy of another by symmetry", "top_eV": 1.88, "images_height_A": [4.63, 4.72, 4.67, 4.42, 4.01, 3.57, 3.47, 2.7, 2.13], "images_eV": [0.02, 0.03, 0.18, 0.5, 1.07, 1.88, 1.86, 1.67, 1.49], "images_cell_moment_muB": [1.0, 1.0, 1.0, 1.0, 1.0, 1.0, 1.0, 1.0, 1.0]}, {"minimum_eV": 1.49, "height_A": 2.13, "nearest_neighbours_A": {"Se": [2.44], "Ga": [2.58, 2.58]}}, {"hop": "climbed", "top_eV": 1.79, "images_height_A": [2.13, 1.46, 1.3, 1.1, 1.03, 1.45, 1.31, 1.27], "images_eV": [1.49, 1.67, 1.79, 1.69, 1.47, 1.69, 1.5, 1.21], "images_cell_moment_muB": [1.0, 1.0, 1.0, 1.0, 1.0, 1.0, 1.0, 1.0], "its_dips_relaxed": [{"minimum_eV": 1.45, "height_A": 0.88, "nearest_neighbours_A": {"Se": [2.61, 2.72], "Ga": [2.66, 2.76, 2.86]}}]}, {"minimum_eV": 1.21, "height_A": 1.27, "nearest_neighbours_A": {"Ga": [2.58], "Se": [2.61, 2.64, 2.64]}}, {"hop": "climbed", "top_eV": 1.93, "images_height_A": [1.27, 1.41, 1.21, 0.61, 0.0, -0.61, -1.2, -1.42, -1.27], "images_eV": [1.21, 1.68, 1.55, 1.55, 1.93, 1.56, 1.54, 1.69, 1.21], "images_cell_moment_muB": [1.0, 1.0, 1.0, 1.0, 1.0, 1.0, 1.0, 1.0, 1.0], "its_dips_relaxed": [{"minimum_eV": 1.45, "height_A": 0.89, "nearest_neighbours_A": {"Se": [2.61, 2.72], "Ga": [2.66, 2.76, 2.86]}}, {"minimum_eV": 1.45, "height_A": -0.89, "nearest_neighbours_A": {"Se": [2.61, 2.72], "Ga": [2.66, 2.76, 2.86]}}]}, {"minimum_eV": 1.21, "height_A": -1.27, "nearest_neighbours_A": {"Ga": [2.58], "Se": [2.61, 2.64, 2.64]}}, {"hop": "a copy of another by symmetry", "top_eV": 1.79, "images_height_A": [-1.27, -1.31, -1.45, -1.03, -1.1, -1.3, -1.46, -2.13], "images_eV": [1.21, 1.5, 1.69, 1.47, 1.69, 1.79, 1.67, 1.49], "images_cell_moment_muB": [1.0, 1.0, 1.0, 1.0, 1.0, 1.0, 1.0, 1.0], "its_dips_relaxed": [{"minimum_eV": 1.45, "height_A": -0.88, "nearest_neighbours_A": {"Se": [2.61, 2.72], "Ga": [2.66, 2.76, 2.86]}}]}, {"minimum_eV": 1.49, "height_A": -2.13, "nearest_neighbours_A": {"Se": [2.44], "Ga": [2.58, 2.58]}}, {"hop": "climbed", "top_eV": 1.88, "images_height_A": [-2.13, -2.7, -3.47, -3.57, -4.01, -4.42, -4.67, -4.72, -4.63], "images_eV": [1.49, 1.67, 1.86, 1.88, 1.07, 0.5, 0.18, 0.03, 0.02], "images_cell_moment_muB": [1.0, 1.0, 1.0, 1.0, 1.0, 1.0, 1.0, 1.0, 1.0]}, {"minimum_eV": 0.0, "height_A": -4.61, "nearest_neighbours_A": {"Se": [3.05, 3.05, 3.15]}}], "higher_paths_tops_eV": [2.22]}, "structures": {"about": "Cartesian positions in Å, from r²SCAN+rVV10, of the guest and of 24 of the sheet's atoms about its way.", "cell": [[15.003, 0.0, 0.0], [-7.501, 12.993, 0.0], [0.0, 0.0, 19.0]], "empty": ["Ga 0.00 2.17 1.22", "Ga 0.00 2.17 -1.22", "Se 1.88 1.08 2.37", "Se 1.88 1.08 -2.37", "Se 0.00 4.33 2.37", "Se 0.00 4.33 -2.37", "Ga 1.88 -1.08 1.22", "Ga 1.88 -1.08 -1.22", "Se 3.75 -2.17 2.37", "Se 3.75 -2.17 -2.37", "Ga 3.75 2.17 1.22", "Ga 3.75 2.17 -1.22", "Se -3.75 -2.17 2.37", "Se -3.75 -2.17 -2.37", "Ga -3.75 2.17 1.22", "Ga -3.75 2.17 -1.22", "Se -1.88 1.08 2.37", "Se -1.88 1.08 -2.37", "Ga 0.00 -4.33 1.22", "Ga 0.00 -4.33 -1.22", "Ga -1.88 -1.08 1.22", "Ga -1.88 -1.08 -1.22", "Se 0.00 -2.17 2.37", "Se 0.00 -2.17 -2.37"], "landing_from_above": ["In -0.29 -0.17 4.62", "Ga 0.04 2.16 1.24", "Ga 0.06 2.16 -1.20", "Se 1.76 1.02 2.55", "Se 1.93 1.11 -2.38", "Se 0.00 4.33 2.37", "Se 0.00 4.33 -2.35", "Ga 1.89 -1.05 1.24", "Ga 1.91 -1.03 -1.20", "Se 3.75 -2.16 2.37", "Se 3.75 -2.16 -2.35", "Ga 3.70 2.14 1.21", "Ga 3.84 2.22 -1.24", "Se -3.76 -2.17 2.39", "Se -3.75 -2.16 -2.39", "Ga -3.82 2.18 1.22", "Ga -3.74 2.17 -1.22", "Se -1.89 1.08 2.34", "Se -1.84 1.10 -2.34", "Ga -0.02 -4.40 1.22", "Ga 0.01 -4.33 -1.22", "Ga -1.91 -1.10 1.19", "Ga -1.87 -1.08 -1.24", "Se -0.01 -2.18 2.34", "Se 0.03 -2.14 -2.34"], "top_of_the_path": ["In -0.44 -0.97 0.00", "Ga 0.02 2.06 1.21", "Ga 0.02 2.06 -1.21", "Se 1.93 1.04 2.38", "Se 1.93 1.04 -2.38", "Se 0.03 4.27 2.36", "Se 0.03 4.27 -2.36", "Ga 2.14 -1.15 1.25", "Ga 2.14 -1.15 -1.25", "Se 3.92 -2.25 2.47", "Se 3.92 -2.25 -2.47", "Ga 3.77 2.17 1.22", "Ga 3.77 2.17 -1.22", "Se -3.88 -2.21 2.50", "Se -3.88 -2.21 -2.50", "Ga -3.80 2.29 1.22", "Ga -3.80 2.29 -1.22", "Se -1.95 1.22 2.48", "Se -1.95 1.21 -2.48", "Ga 0.11 -4.40 1.21", "Ga 0.11 -4.40 -1.21", "Ga -2.85 -0.56 1.16", "Ga -2.85 -0.56 -1.16", "Se 0.20 -2.24 2.29", "Se 0.19 -2.24 -2.29"]}, "run_times": ["relaxation with r²SCAN+rVV10 in our DFT code (4 atoms): 10 s on 8 vCPUs (AMD EPYC).", "starting structures, relaxed by the learned potential PET-MAD-S 1.6 (64 atoms): 26 s on 4 vCPUs (AMD EPYC).", "r²SCAN+rVV10 relaxations in our DFT code, with searches for lower electronic states, 13 runs (64 to 65 atoms): 45 to 825 s each on 16 vCPUs (AMD EPYC, AMD EPYC 9755, Intel Xeon, Intel Xeon Platinum 8488C).", "a search for resting places and paths, by the learned potential PET-MAD-S 1.6 (65 atoms): 791 s on 8 vCPUs (Intel Xeon).", "r²SCAN+rVV10 climbing elastic band in our DFT code, with a search for lower electronic states at its top, 8 runs (65 atoms): 1,325 to 3,852 s each on 16 vCPUs (AMD EPYC 9755, Intel Xeon, Intel Xeon 6975P-C, Intel Xeon Platinum 8175M, Intel Xeon Platinum 8488C).", "single points in our DFT code, with searches for lower electronic states, by r²SCAN+rVV10, rev-vdW-DF2, RPBE, 4 runs (1 to 65 atoms): 237 to 785 s each on 16 vCPUs (AMD EPYC, Intel Xeon).", "HSE06+rVV10 single point in our DFT code, started from r²SCAN+rVV10's, with searches for lower electronic states, 2 runs (65 atoms): 526 to 2,155 s each on 16 vCPUs (Intel Xeon).", "single points in our DFT code, with searches for lower electronic states, by r²SCAN+rVV10 (64 atoms): 71 s on 16 vCPUs (Intel Xeon).", "HSE06+rVV10 single point in our DFT code, started from r²SCAN+rVV10's, with searches for lower electronic states (1 atoms): 30 s on one H100.", "HSE06+rVV10 single point in our DFT code, started from r²SCAN+rVV10's, with searches for lower electronic states (64 atoms): 24 s on one H200.", "r²SCAN+rVV10 relaxation of the solid metal in our DFT code (1 atoms): 17 s on 8 vCPUs (AMD EPYC)."]}